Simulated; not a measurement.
{"step": "MoO2Br2* → MoOBr2* + O*", "covered_by": "O*, 9 in the cell, or 8.0 a nm²", "face": "Mo(110)", "about": "Part of a network of reactions for the thermal atomic layer deposition of Mo on itself. The slab was cut from the crystal at rev-vdW-DF2's lattice (a = 3.149 Å), and is 6.7 Å thick, with its lowest 50% of atoms held. In rev-vdW-DF2's tests of this slab with Cl, CO and an adatom, a finer k-mesh than the energies' moved an energy of adsorption by up to 0.03 eV (1.5%), a wider cell (where the site was the same) by 0.02 eV (0.8%), and more held layers by 0.02 eV (0.9%), where the percentages are of those energies' mean size. ", "method": "Plane-wave PAW DFT in our DFT code. rev-vdW-DF2 made the structures and vibrations, from starts that learned potentials proposed, and r²SCAN+rVV10, optB88-vdW and RPBE are single points on those structures. optB88-vdW is close kin to rev-vdW-DF2, so their agreement shows little. RPBE has no dispersion, so it binds large fragments too weakly, to the slab and to each other. A star marks what is adsorbed. Energies are electronic, with no zero-point energy unless they say so. PET-MAD ran with D3 dispersion. The slab is Mo64, with its lowest 32 atoms held, in a cell of 1.12 nm² by 22.5 Å, with a dipole correction. Its k-mesh is 2×2 shifted for structures and 3×3 for energies, which are extrapolated from a Gaussian smearing of 0.2 eV. Each energy had a search for lower electronic states. rev-vdW-DF2's also tested for a magnet, and the other methods have spin only where it found one. In a bond or a structure the slab's atoms are marked (s) and the layer's (l), and z is from the slab's highest atom under the layer alone. Atoms count as bonded within 1.22 times the sum of their covalent radii plus 0.1 Å, and hollows of different stacking aren't told apart. Wavenumbers are with the slab held still, so by the reduced mass the stretch of a bond to one of its atoms is too low, by up to about half where that atom is much the lighter. The layer is held still too, so the stretch of a heavy atom's bond to one of its light atoms can be several times too low. The layer's copies are spectators, and whatever the equation names is added to them. Every structure has that same count, which stay whole on the slab but are arranged anew, and its energy is taken against the layer alone, as its own search arranged it, which needn't be the lowest way. What is added can squeeze the spectators into the rest of a small cell, which can cost more than on a wide face at this coverage. Only a metal atom that is added, bare or in a complex, may bond to spectators, and not if one of its ligands is their like. Any other bond to one counts as another species, and so as another step. Whether such a layer would form, or last at a process's temperature, isn't tested here. Each reactant and product is at its lowest found, in a cell of its own with the whole layer. But MoO2Br2* was sought by landing the free molecule, so a lower form may lie behind a barrier. A path may pass through such a form, and the values still count from the given one.", "the_layer_alone_in_rev-vdW-DF2": {"copies_by_their_bonds": {"O to 3 Mo": 9}}, "search": "The learned potential PET-MAD began 18 scans and 40 guesses with the bonds half made, tried tops in 64 further arrangements of the spectators, and refined the lowest. Another search began from a low pose of MoO2Br2* that DFT had relaxed. DFT tried only the lowest few paths, and a lower one may exist. Moves between sites, of the spectators too, are taken to be faster than the step.", "known_errors": ["Against 15 barriers of small molecules on Ru, Rh, Ir and NiAl, derived from measurements (three are those of functionals that match molecular beams, one of them RPBE), the mean absolute error was 0.41 eV (46% of the mean size) in rev-vdW-DF2, 0.50 (55%) in r²SCAN+rVV10, 0.35 (39%) in optB88-vdW and 0.16 (18%) in RPBE. On average rev-vdW-DF2 put the 7 from the gas 0.56 eV (77%) too low, the 5 splittings on the surface 0.29 eV (31%) too low and the 3 recombinations 0.28 eV (22%) too high. In rev-vdW-DF2, 29 differences between them of over 0.2 eV (0.87 on average) were 58% off, and 86% had the right sign. So rev-vdW-DF2 missed our pass mark (0.2 eV and 25%, with differences under 50% off and 85% right in sign). RPBE met it. Trends between faces are barely tested. No measured case had a halogen, a precursor or a large ligand, or was on Mo or a silicide.", "In all 26 whole reactions that were checked against tabulated enthalpies (of metal halides, carbonyls and RuO₄), all four methods put the way from the gaseous precursor to the film too far uphill, by a mean 1.6 to 1.9 eV a molecule (47% to 57% of the mean size). Their spread doesn't show this error, and how it's shared among the steps is unknown.", "That check is of clean faces. Among spectators only two values were checked, water's binding among O on Ru and CO's barrier to burning among O on Rh (with 0.44 of a layer, against the measured 0.5), and the mean absolute error was 0.18 eV (20% of the mean size) in rev-vdW-DF2, 0.33 (37%) in r²SCAN+rVV10, 0.18 (21%) in optB88-vdW and 0.27 (30%) in RPBE. These are too few for a pass.", "A lower arrangement may exist. A fragment that is no step's reactant has seldom had such a start.", "Of 161 random states and tops on covered faces, a search twice as long from another seed found one lower by over 0.1 eV for 29 (18%), by 1.12 eV at most, and only a higher one for 25. It found one for 1 of the 2 that had none.", "In 14 random cases with no spin in the narrower cells, VASP's r²SCAN+rVV10 gave the saddles' heights over their two ends within 0.008 eV of this program's on average (1.0% of their mean size), and 0.04 eV at worst."], "outcome": "The top is a saddle that was converged on DFT's forces, with a negative curvature along its mode. DFT relaxations from its two sides gave the structures before and after it. Those could stop at 0.05 eV/Å, so either may be a shelf and no true minimum.", "top_above_the_reactants_eV": {"covered": {"rev-vdW-DF2": 0.5, "r²SCAN+rVV10": 0.52, "optB88-vdW": 0.48, "RPBE": 0.48, "range": "0.04 eV, 8% of their mean size (0.04 eV without RPBE)"}, "clean": {"rev-vdW-DF2": 0.36, "r²SCAN+rVV10": 0.34, "optB88-vdW": 0.34, "RPBE": 0.33}}, "top_above_the_free_molecule_eV": {"covered": {"rev-vdW-DF2": -3.34, "r²SCAN+rVV10": -3.85, "optB88-vdW": -3.15, "RPBE": -0.88, "range": "2.97 eV, 106% of their mean size (0.70 eV without RPBE)", "signs": "agree"}, "clean": {"rev-vdW-DF2": -5.08, "r²SCAN+rVV10": -5.71, "optB88-vdW": -5.03, "RPBE": -2.97}}, "top_above_the_products_eV": {"covered": {"rev-vdW-DF2": 0.43, "r²SCAN+rVV10": 0.43, "optB88-vdW": 0.46, "RPBE": 0.67, "range": "0.24 eV, 48% of their mean size (0.03 eV without RPBE)"}, "clean": {"rev-vdW-DF2": 0.44, "r²SCAN+rVV10": 0.49, "optB88-vdW": 0.44, "RPBE": 0.46}}, "reaction_energy_eV": {"covered": {"rev-vdW-DF2": 0.08, "r²SCAN+rVV10": 0.08, "optB88-vdW": 0.02, "RPBE": -0.19, "range": "0.27 eV, of values near zero (0.06 eV without RPBE)", "signs": "differ, but only by RPBE's"}, "clean": {"rev-vdW-DF2": -0.08, "r²SCAN+rVV10": -0.15, "optB88-vdW": -0.09, "RPBE": -0.13}}, "rise_of_the_top_from_the_clean_face_eV": {"rev-vdW-DF2": 1.74, "r²SCAN+rVV10": 1.86, "optB88-vdW": 1.88, "RPBE": 2.09, "range": "0.35 eV, 18% of their mean size (0.14 eV without RPBE)", "signs": "agree"}, "entrance": "PET-MAD pressed the molecule through the layer onto the slab and lifted it off in several ways, and DFT relaxed only the highest point of the lowest one or two, with the height of its centre held and springs that keep its bonds from stretching far, which can raise it. A point whose layer then moved by over 0.8 Å is passed over, so the easiest way in may be lower. It lay 2.8 Å from the slab, and at -0.40 eV against the free molecule in rev-vdW-DF2. So no clear barrier over the gas was seen, but the potential may hide one further in. The layer moved by up to 0.6 Å in that relaxation, so a point further in may lie higher.", "rates": {"about": "By transition-state theory, at kT/h over the highest in free energy of the top and the two sides, with no tunnelling, diffusion or count of equivalent paths. Where two fragments meet, a constant is per site, and is to be multiplied by both coverages. The adsorbate's atoms vibrate harmonically on a rigid slab, with imaginary modes and those under 50 cm⁻¹ raised to that, which understates the entropy of what is loosely bound. They leave out the layer's own vibrations and the entropy of its arrangements.", "°C": [200, 300, 400], "forward": {"rev-vdW-DF2_zero_point_change_to_the_top_eV": -0.02, "rev-vdW-DF2_prefactor_over_the_top_at_300_°C_per_s": "4.3e+12", "log10_rate_constant_per_s": {"rev-vdW-DF2": [7.5, 8.4, 9.1], "r²SCAN+rVV10": [7.3, 8.3, 9.0], "optB88-vdW": [7.7, 8.6, 9.2], "RPBE": [7.7, 8.6, 9.2], "range": [0.4, 0.3, 0.2], "range_without_RPBE": [0.4, 0.3, 0.2]}}, "backward": {"rev-vdW-DF2_zero_point_change_to_the_top_eV": -0.01, "rev-vdW-DF2_prefactor_over_the_top_at_300_°C_per_s": "1.1e+12", "log10_rate_constant_per_s": {"rev-vdW-DF2": [7.6, 8.4, 9.0], "r²SCAN+rVV10": [7.5, 8.3, 8.9], "optB88-vdW": [7.3, 8.2, 8.7], "RPBE": [5.0, 6.3, 7.1], "range": [2.6, 2.1, 1.9], "range_without_RPBE": [0.3, 0.2, 0.3]}}, "from_the_gas": {"about": "Of an ideal gas that is trapped at every collision, and then either leaves or takes this step, on 15 sites a nm². It assumes a free way to where the path begins, which may be a ready hole in the layer, so the real chance may be orders of magnitude lower.", "collisions_per_site_and_s_at_10_Pa": [4800.0, 4300.0, 4000.0], "log10_chance_per_collision_if_the_way_in_is_free": {"rev-vdW-DF2": [0.0, 0.0, 0.0], "r²SCAN+rVV10": [0.0, 0.0, 0.0], "optB88-vdW": [0.0, 0.0, 0.0], "RPBE": [0.0, 0.0, -0.2], "range": [0.0, 0.0, 0.2], "range_without_RPBE": [0.0, 0.0, 0.0]}}}, "in_rev-vdW-DF2": {"apart": {"MoO2Br2*": "Mo to 4 Mo; Br to 2 Mo; Br to 3 Mo; O to 3 Mo (×2)", "MoOBr2*": "Mo to 4 Mo; Br to 1 Mo; Br to 3 Mo; O to 1 Mo", "O*": "O to 3 Mo"}, "along_the_path": {"before": {"eV_against_the_top_on_the_structures_mesh": -0.03, "parting_Mo1–O5_Å": 2.5, "bonded": "Mo to 4 Mo; Br to 2 Mo; Br to 3 Mo; O to 3 Mo (×2)"}, "top": {"eV_against_the_top_on_the_structures_mesh": 0.0, "parting_Mo1–O5_Å": 2.88, "bonded": "Mo to 4 Mo; Br to 2 Mo; Br to 3 Mo; O to 3 Mo (×2)"}, "after": {"eV_against_the_top_on_the_structures_mesh": -0.01, "parting_Mo1–O5_Å": 3.11, "bonded": "Mo to 4 Mo; Br to 2 Mo; Br to 3 Mo; O to 3 Mo (×2)"}}, "at_the_top": {"bonds_to_the_slab_Å": {"Mo1–Mo(s)": [2.54, 2.58, 2.58, 3.05], "Br2–Mo(s)": [2.76, 2.93], "Br3–Mo(s)": [2.77, 2.92, 2.95], "O4–Mo(s)": [2.06, 2.12, 2.32], "O5–Mo(s)": [2.05, 2.07, 2.09]}, "own_bonds_Å": {"Mo1–Br2": 2.59, "Mo1–Br3": 2.7, "Mo1–O4": 2.13}, "bader_charge_e": -2.22, "bader_charges_e": {"Mo1": 0.71, "Br2": -0.41, "Br3": -0.42, "O4": -1.07, "O5": -1.04}, "work_function_eV": {"the_layer_alone": 5.43, "with_it": 5.27}, "wavenumbers_cm-1": "43 60 63 100 108 113 171 204 218 294 311 360 393 469 519", "to_the_nearest_spectators_Å": ["O5–O(l) 3.11", "Br2–O(l) 3.16", "Br2–O(l) 3.16"], "structure_Å": "Mo1 0.00 0.00 1.65; Br2 -0.04 2.51 2.28; Br3 2.65 0.05 2.18; O4 -2.08 -0.16 1.20; O5 1.12 -2.60 1.08; Mo(s) -1.98 1.46 -0.16; Mo(s) -1.12 -1.13 -0.34; Mo(s) 0.78 1.61 -0.20; Mo(s) 1.56 -0.96 -0.16; Mo(s) -0.11 4.18 -0.13; Mo(s) 3.43 1.64 -0.18; Mo(s) 4.30 -0.96 -0.01; Mo(s) -3.80 -1.05 -0.08; Mo(s) -0.23 -3.59 -0.13; Mo(s) 2.51 -3.54 -0.09; O(l) -0.57 -5.21 1.05; O(l) 1.32 5.09 1.04; O(l) -1.45 5.06 1.06"}}, "doubts": ["Some of these results are doubtful; see the notes after them."], "notes_on_the_results": {"doubts": ["On PET-MAD 7 of 56 starts of MoO2Br2* broke up, so it may split where it reaches the slab, as most of those starts put it in a ready hole in the layer. Its state is only the lowest that stayed whole.", "On PET-MAD 97 of 112 starts of MoO2Br2* on the clean face broke up, so it may split as it lands. Its state is only the lowest that stayed whole.", "In rev-vdW-DF2 3 of 7 starts of MoOBr2* on the clean face didn't stay as they were. The lowest of those became MoOBr* + Br*, 0.75 eV below the given state, which may be short-lived.", "On a rigid slab the saddle has no imaginary mode, so its lowest one is left out of the rates."]}, "run_times": ["a search for a fragment's layers with the learned potential PET-MAD (89 atoms): 1,288 s on 16 vCPUs (AMD EPYC).", "anneals by molecular dynamics, and relaxations with a learned potential, and not DFT (73 atoms): 126 s on one shared H100.", "relaxations with a learned potential, and not DFT (73 atoms): 1 s on one shared H100.", "rev-vdW-DF2 relaxation of a slab in our DFT code, 5 runs (73 atoms): 36 to 623 s each on 16 vCPUs (AMD EPYC, Intel Xeon).", "rev-vdW-DF2 single point on a slab in our DFT code, with a search for lower electronic states, 3 runs (73 to 78 atoms): 18 to 384 s each on 16 vCPUs (AMD EPYC).", "a search for a fragment's poses with the learned potential PET-MAD (69 atoms): 492 s on 16 vCPUs (AMD EPYC).", "a search for a step's saddles with the learned potential PET-MAD, 3 runs (69 to 78 atoms): 865 to 1,192 s each on 16 vCPUs (AMD EPYC).", "a search for a fragment's poses among spectators with the learned potential PET-MAD (78 atoms): 708 s on 16 vCPUs (Intel Xeon).", "rev-vdW-DF2 search for a saddle and its ends in our DFT code, with the learned potential PET-MAD choosing the steps, 2 runs (78 atoms): 545 to 1,062 s each on 16 vCPUs (AMD EPYC).", "r²SCAN+rVV10 single point on a slab in our DFT code, with a search for lower electronic states, 2 runs (73 to 78 atoms): 95 to 696 s each on 16 vCPUs (AMD EPYC, Intel Xeon).", "optB88-vdW single point on a slab in our DFT code, with a search for lower electronic states, 2 runs (73 to 78 atoms): 36 to 48 s each on 16 vCPUs (AMD EPYC).", "RPBE single point on a slab in our DFT code, with a search for lower electronic states, 2 runs (73 to 78 atoms): 32 to 48 s each on 16 vCPUs (AMD EPYC, Intel Xeon).", "rev-vdW-DF2 force constants of an adsorbate by finite differences in our DFT code (78 atoms): 1,055 s on 16 vCPUs (Intel Xeon)."]}